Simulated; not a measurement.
{"subject": "Segregation of Sn to the coincidence interface of Ru(0001) with N-terminated TiN(111)", "series": ["Guests at the coincidence interface of Ru(0001) with N-terminated TiN(111), in which the guest changes", "Sn at the interfaces of Ru (hcp), in which the other material or the faces that meet changes"], "method": "Plane-wave PAW r²SCAN, at a cutoff of 510 eV, with no spin–orbit coupling, zero-point energy or entropy. The periodic cell has 187 sites and one guest for every 1.01 nm² of the interface, 10.8 Å from its images. Its size is fixed, and its second interface, whose atoms are held, is 12.3 Å away across the Ru. The learned potential PET-MAD proposed forms at the interface from 27 starts. r²SCAN relaxed 7 of those forms, mostly the likeliest to be lowest. The perfect crystal, in a cell of 96 sites, was searched likewise. The starts had the guest both on sites and in holes, and an atom that it replaces goes to the perfect crystal. A guest beside a vacancy wasn't tried, and a large one may lie lower there. Nor was it tried on the sites of the TiN or inside that, where it may lie lower. Relaxations ran to 0.015 eV/Å, looser than the program's default, on 4 k-points with a Gaussian smearing of 0.25 eV. Each energy is a single point on 27 k-points, at a smearing of 0.15 eV, with a search for lower electronic states, extrapolated to no smearing. In those the program solves a few k-points and interpolates to the rest, which isn't its default, and the search's trials take a coarser mesh. The other cells' meshes are about as dense. The other methods are such single points on r²SCAN's lowest structures, scaled to their own volume of Ru: PBEsol (480 eV, lengths × 0.9954) and RPBE (480 eV, lengths × 1.0116). Neighbours are an element's atoms up to 1.25 times as far as its nearest. A segregation energy is a form's energy less that of the guest's lowest form in the perfect crystal, so a negative one means that the interface binds it. Whether the guest would dissolve or precipitate isn't tested.", "known_errors": "In our tests on 6 cases at interfaces, twice the area moved the lowest segregation energy by 0.04 eV on average (8% of the mean size, and at most 0.11 eV), and the change in the work of separation by 0.07 eV on average (8% of the mean size, and at most 0.18 eV). Harder searches on other potentials found a form over 0.05 eV lower, in the bulk or at the interface, in none of 20 random cases, and on the faces in 4 of 20. None of those tests had a compound wire or SiO2. ", "lab_check": "Too few measurements could be compared to pass or fail our segregation energies at interfaces. Against the only one, a loosely measured enthalpy at Al's interface with Al₂O₃, r²SCAN bound the guest too weakly, by 57% of the measured size.", "clean_interface": {"method": "r²SCAN", "surface_cells_of_wire_and_partner": [16, 13], "angle_between_their_shortest_lattice_vectors_deg": 13.9, "wire_strain_percent": 0, "partner_principal_strains_percent": [0.3, 0.3], "wire_thickness_A": 12.3, "partner_thickness_A": 8.9, "wire_atoms_in_a_full_layer": 16, "wire_atoms_added_at_the_interface": 0, "wires_outer_layers": [{"atoms": 16, "spacing_from_the_partners_first_layer_A": 1.81}], "pairs_across_the_interface": {"Ru-N": {"shortest_A": 2.0, "within_2.6_A": {"pairs_per_nm2": 23.7, "mean_A": 2.21}}, "Ru-Ti": {"shortest_A": 2.84, "within_3.67_A": {"pairs_per_nm2": 36.5, "mean_A": 3.27}}}, "work_of_separation_J_m2": 2.63, "work_of_parting_one_layer_within_the_wire_J_m2": 5.77, "found_by": "learned potentials' searches over translations and the number of the wire's atoms, with the lowest forms relaxed in r²SCAN. The orientation and termination were chosen, and the interface was kept sharp."}, "in_the_perfect_crystal": [{"form": "in place of Ru", "r²SCAN": {"site_without_the_guest": {"neighbours": "12 Ru at a mean 2.67 Å", "Voronoi_volume_A3": 13.5}, "guest_to_neighbours_A": {"Ru": [2.72, 2.72, 2.72, 2.72, 2.72, 2.72, 2.76, 2.76, 2.76, 2.76, 2.76, 2.77]}, "guest_Voronoi_volume_A3": 14.5, "largest_move_of_the_host_A": 0.08, "guest_Bader_charge_e": 0.64}}], "at_the_interface": [{"form": "in place of Ru, 2.9 Å from the plane (the roomiest site)", "such_places_per_nm2": 0.99, "r²SCAN": {"site_without_the_guest": {"neighbours": "12 Ru at a mean 2.68 Å and 1 N at a mean 3.62 Å", "Voronoi_volume_A3": 13.6}, "guest_to_neighbours_A": {"Ru": [2.73, 2.73, 2.73, 2.74, 2.74, 2.74, 2.78, 2.78, 2.78, 2.8, 2.8, 2.8], "N": [3.57]}, "guest_Voronoi_volume_A3": 14.9, "largest_move_of_the_host_A": 0.21, "guest_Bader_charge_e": 0.59, "segregation_energy_eV": -0.29}}, {"form": "in place of Ru, 0.9 Å from the plane", "such_places_per_nm2": 2.96, "r²SCAN": {"site_without_the_guest": {"neighbours": "1 N at a mean 2.00 Å and 9 Ru at a mean 2.66 Å", "Voronoi_volume_A3": 12.8}, "guest_to_neighbours_A": {"N": [2.08], "Ru": [2.7, 2.72, 2.72, 2.73, 2.74, 2.74, 2.74, 2.77, 2.82]}, "guest_Voronoi_volume_A3": 14.0, "largest_move_of_the_host_A": 0.17, "guest_Bader_charge_e": 0.94, "segregation_energy_eV": -0.25}}, {"form": "in place of Ru, 0.9 Å from the plane", "such_places_per_nm2": 2.96, "r²SCAN": {"site_without_the_guest": {"neighbours": "1 N at a mean 2.03 Å and 9 Ru at a mean 2.67 Å", "Voronoi_volume_A3": 12.9}, "guest_to_neighbours_A": {"N": [2.12], "Ru": [2.66, 2.7, 2.71, 2.73, 2.74, 2.75, 2.75, 2.83, 2.83]}, "guest_Voronoi_volume_A3": 13.9, "largest_move_of_the_host_A": 0.15, "guest_Bader_charge_e": 0.97, "segregation_energy_eV": -0.21}}, {"form": "in place of Ru, 0.8 Å from the plane", "such_places_per_nm2": 2.96, "r²SCAN": {"site_without_the_guest": {"neighbours": "2 N at a mean 2.23 Å, 9 Ru at a mean 2.70 Å and 3 Ti at a mean 3.26 Å", "Voronoi_volume_A3": 12.6}, "guest_to_neighbours_A": {"N": [2.37, 2.39, 2.85], "Ru": [2.66, 2.69, 2.71, 2.72, 2.73, 2.77, 2.81, 2.81, 2.83], "Ti": [3.16, 3.45, 3.49]}, "guest_Voronoi_volume_A3": 13.7, "largest_move_of_the_host_A": 0.15, "guest_Bader_charge_e": 1.04, "segregation_energy_eV": -0.19}}, {"form": "in place of Ru, 0.9 Å from the plane", "such_places_per_nm2": 2.96, "r²SCAN": {"site_without_the_guest": {"neighbours": "1 N at a mean 2.10 Å and 9 Ru at a mean 2.66 Å", "Voronoi_volume_A3": 12.7}, "guest_to_neighbours_A": {"N": [2.16], "Ru": [2.66, 2.68, 2.69, 2.73, 2.76, 2.77, 2.77, 2.79, 2.83]}, "guest_Voronoi_volume_A3": 13.7, "largest_move_of_the_host_A": 0.17, "guest_Bader_charge_e": 1.0, "segregation_energy_eV": -0.08}}, {"form": "in place of Ru, 0.9 Å from the plane", "such_places_per_nm2": 2.96, "r²SCAN": {"site_without_the_guest": {"neighbours": "2 N at a mean 2.34 Å and 9 Ru at a mean 2.66 Å", "Voronoi_volume_A3": 12.6}, "guest_to_neighbours_A": {"N": [2.17, 2.61], "Ru": [2.68, 2.69, 2.71, 2.71, 2.71, 2.74, 2.77, 2.79, 2.86]}, "guest_Voronoi_volume_A3": 13.6, "largest_move_of_the_host_A": 0.17, "guest_Bader_charge_e": 1.02, "segregation_energy_eV": -0.04}}, {"form": "in place of Ru, 0.9 Å from the plane (the tightest site)", "such_places_per_nm2": 0.99, "r²SCAN": {"site_without_the_guest": {"neighbours": "3 N at a mean 2.43 Å, 9 Ru at a mean 2.67 Å and 1 Ti at a mean 2.84 Å", "Voronoi_volume_A3": 12.4}, "guest_to_neighbours_A": {"N": [2.44, 2.44, 2.44], "Ru": [2.69, 2.69, 2.69, 2.74, 2.74, 2.74, 2.81, 2.81, 2.81], "Ti": [2.9]}, "guest_Voronoi_volume_A3": 13.3, "largest_move_of_the_host_A": 0.13, "guest_Bader_charge_e": 1.09, "segregation_energy_eV": -0.04}}], "lowest_form": {"segregation_energy_eV": {"r²SCAN": -0.29, "PBEsol": -0.46, "RPBE": -0.34}, "agreement": "The methods agree on the sign. In r²SCAN, PBEsol and RPBE the interface binds the guest. They span 0.17 eV, or 37% of the largest."}, "cohesion": {"method": "The cell is parted between its two materials by 13 Å of vacuum, with a dipole correction, and relaxed. The change in the work of separation is the guest's energy on the faces less that in its lowest form at the interface (Rice and Wang's measure), so a positive one strengthens it and a negative one embrittles it. This is ideal brittle parting, with no plasticity, and it matters only as far as the guest gathers there. r²SCAN relaxed 4 of the potential's forms on the faces. The two materials stay joined at the cell's second interface.", "lab_check": "This sort missed its lab check, of the sign of a guest's effect on adhesion. With the guest in the lowest form that counted on either face, r²SCAN (in some cases r²SCAN+rVV10) had the right sign in 12 of 13 cases where it lowers a measured adhesion, and in 6 of 11 where it raises one (3 of 11 before we found values on oxides' faces unsound, and stopped counting them). With the guest kept on the wire's face those were 9 of 13 and 9 of 11. Most of the measurements are loose, and a bare face can be far more reactive than a real one.", "with_the_guest_on_the_face_of_the_wire": {"form": "in place of Ru, 0.5 Å beyond the outermost plane of the face of Ru", "r²SCAN": {"site_without_the_guest": {"neighbours": "9 Ru at a mean 2.66 Å"}, "guest_off_that_site_A": 0.46, "guest_to_neighbours_A": {"Ru": [2.82, 2.82, 2.82, 2.82, 2.82, 2.82, 2.97, 2.97, 2.97]}, "largest_move_of_the_host_A": 0.09, "guest_Bader_charge_e": 0.36, "change_in_work_function_eV": -0.07, "segregation_energy_eV": -2.46}, "change_in_work_of_separation_eV_per_guest": {"r²SCAN": -2.17, "PBEsol": -2.04, "RPBE": -1.95}, "at_this_coverage": {"r²SCAN": {"J_m2": -0.34, "percent_of_the_clean_work": -13.0}}, "agreement": "The methods agree on the sign. In r²SCAN, PBEsol and RPBE it lowers the work of this parting, which isn't the easiest. They span 0.22 eV, or 10% of the largest."}, "with_the_guest_on_the_face_of_the_other_material": {"form": "added, 1.6 Å beyond the outermost plane of the face of TiN", "r²SCAN": {"guest_to_neighbours_A": {"N": [2.26, 2.26, 2.26], "Ti": [3.07, 3.07, 3.07]}, "largest_move_of_the_host_A": 0.15, "guest_Bader_charge_e": 1.31, "change_in_work_function_eV": -1.32, "segregation_energy_eV": -2.48}, "change_in_work_of_separation_eV_per_guest": {"r²SCAN": -2.19, "PBEsol": -2.34, "RPBE": -1.99}, "at_this_coverage": {"r²SCAN": {"J_m2": -0.35, "percent_of_the_clean_work": -13.2}}, "agreement": "The methods agree on the sign. In r²SCAN, PBEsol and RPBE it lowers the work of separation of the interface. They span 0.35 eV, or 15% of the largest."}}, "structure": {"about": "The lowest form at the interface, relaxed in r²SCAN, in Å, from the guest outwards. The interface is normal to z.", "cell": [[10.817, 0.0, 0.0], [-5.409, 9.368, 0.0], [0.0, 0.0, 21.232]], "atoms": "Sn 0.00 0.00 0.00; Ru -2.73 0.00 -0.10; Ru 1.37 2.36 -0.10; Ru 1.36 -2.37 -0.10; Ru -1.36 2.38 -0.07; Ru -1.38 -2.37 -0.07; Ru 2.74 -0.01 -0.07; Ru 1.38 0.79 -2.28; Ru -1.37 0.80 -2.28; Ru 0.00 -1.58 -2.28; Ru 1.47 0.75 2.26; Ru -0.09 -1.65 2.26; Ru -1.38 0.90 2.26; N 0.00 0.00 3.57; Ru 0.11 3.15 1.95; Ru -2.78 -1.48 1.95; Ru 2.67 -1.67 1.95; Ru 0.00 3.12 -2.24; Ru -2.71 -1.56 -2.24; Ru 2.71 -1.56 -2.24; Ru 0.00 0.00 -4.35; Ru 4.05 0.75 1.97; Ru -1.38 -3.89 1.97; Ru -2.68 3.14 1.98; Ru 2.76 3.14 1.96; Ru 1.34 -3.97 1.96; Ru -4.11 0.82 1.96; Ru 4.06 2.33 -0.08; Ru -4.05 2.35 -0.08; Ru -0.01 -4.68 -0.08; Ru 0.01 4.68 -0.13; Ru -4.06 -2.34 -0.13; Ru 4.05 -2.35 -0.13; Ru -1.36 -3.90 -2.22; Ru -2.70 3.13 -2.22; Ru 4.06 0.77 -2.22; Ru -4.06 0.78 -2.24; Ru 2.71 3.13 -2.24; Ru 1.35 -3.91 -2.24; N -2.10 2.16 3.75; N -0.82 -2.90 3.75; N 2.93 0.74 3.75; N -2.91 -0.78 3.85; N 0.80 2.91 3.85; N 2.13 -2.14 3.85; Ti -0.44 1.71 4.83; Ti -1.25 -1.24 4.83; Ti 1.71 -0.47 4.83; Ru -2.70 -0.01 -4.39; Ru 1.35 2.35 -4.39; Ru 1.36 -2.34 -4.39; Ru -1.36 2.35 -4.39; Ru -1.35 -2.35 -4.39; Ru 2.72 0.00 -4.39; Ru -5.40 0.00 -0.11; Ru 2.70 4.68 -0.11; Ru 2.70 -4.68 -0.11; Ru 5.35 -1.57 1.93; Ti -3.35 0.92 4.79; Ti 0.88 -3.37 4.79; Ti 2.49 2.44 4.79; Ru 4.09 -3.95 1.93; Ru 5.41 -1.56 -2.24; Ru 4.06 -3.91 -2.25; N -1.66 0.48 6.09; N 1.25 1.20 6.08; N 0.42 -1.68 6.09; Ru 0.00 4.68 -4.38; Ru -4.05 -2.35 -4.38; Ru 4.06 -2.34 -4.38; N -5.00 1.46 3.75; Ru -4.06 2.34 -4.39; N 5.03 -1.42 3.90; Ru -5.41 3.12 1.99; Ti -4.15 -1.96 4.78; Ti 0.39 4.57 4.77; Ti 3.77 -2.62 4.78; Ru -5.41 3.12 -2.22; Ti -2.52 3.84 4.83; Ti -2.06 -4.10 4.83; Ru -1.35 0.77 -6.49; Ru 0.01 -1.55 -6.48; Ti 4.59 0.27 4.83; Ru 1.35 0.78 -6.48; Ru -5.40 0.00 -4.40; Ru 2.71 4.68 -4.40; Ru 2.70 -4.68 -4.40; N -0.83 3.35 6.12; N -2.49 -2.40 6.12; N 3.32 -0.96 6.12; N -4.16 4.30 3.74; N 4.13 -4.31 3.90; Ru -0.01 3.13 -6.49; Ru -2.71 -1.58 -6.50; Ru 2.72 -1.56 -6.49; Ti 0.00 0.00 7.30; N -3.74 2.63 6.10; N -0.40 -4.56 6.10; N 4.16 1.92 6.10; N -4.58 -0.24 6.12; N 2.09 4.09 6.12; N 2.50 -3.86 6.12; Ru -4.06 0.78 -6.53; Ru -2.71 3.14 -6.52; Ru 2.70 3.13 -6.53; Ru -1.36 -3.92 -6.52; Ru 1.36 -3.90 -6.53; Ru 4.08 0.78 -6.52; Ti -2.91 -0.71 7.31; Ti 0.85 2.87 7.31; Ti 2.07 -2.17 7.31; Ti -5.40 3.12 4.85; Ti -2.10 2.17 7.31; Ti 2.93 0.73 7.31; Ti -0.82 -2.90 7.31; Ru 6.79 -3.85 1.93; Ru 6.76 -3.90 -2.25; Ru -5.41 4.68 -4.39; Ru -6.76 2.34 -4.39; Ru 0.00 0.00 -8.54; Ru 4.06 -3.89 -6.53; Ru 5.42 -1.56 -6.53; N -0.41 1.69 8.48; N -1.25 -1.21 8.48; N 1.67 -0.48 8.48; N -7.05 3.61 3.74; N 5.41 -3.12 6.17; N 7.08 -3.64 3.90; Ru -2.69 -0.10 -8.54; Ru 1.27 2.38 -8.54; Ru 1.43 -2.28 -8.54; Ti -4.98 1.47 7.31; Ru -1.43 2.30 -8.55; Ru -1.27 -2.40 -8.55; Ru 2.72 0.09 -8.55; Ti 4.98 -1.44 7.34; Ru -5.41 3.12 -6.53; N -3.33 0.96 8.51; N 0.84 -3.37 8.51; N 2.50 2.41 8.51; Ti -4.18 4.31 7.31; Ti 4.17 -4.34 7.34; N -2.49 3.84 8.52; N -2.07 -4.08 8.52; N 4.58 0.24 8.52; N -4.17 -1.93 8.55; N 0.42 4.58 8.55; N 3.76 -2.65 8.55; Ru -4.08 2.31 -8.57; Ru -3.99 -2.41 -8.60; Ru -0.09 4.66 -8.60; Ru 4.09 -2.25 -8.60; Ti -1.66 0.51 9.83; Ti 1.28 1.18 9.83; Ti 0.39 -1.70 9.83; Ru 6.76 -3.91 -6.53; Ru -5.37 0.02 -8.66; Ru 2.71 4.64 -8.66; Ru 2.67 -4.66 -8.66; Ti -0.78 3.35 9.88; Ti -2.51 -2.36 9.88; Ti 3.30 -1.00 9.88; N 0.00 0.00 -10.53; N -5.40 3.12 8.53; Ti -7.05 3.58 7.31; Ti -3.75 2.63 9.79; Ti -0.40 -4.57 9.79; Ti 4.16 1.93 9.79; Ti 7.09 -3.60 7.34; Ti -4.60 -0.21 9.80; Ti 2.12 4.09 9.80; Ti 2.49 -3.88 9.80; N -2.92 -0.66 -10.47; N 0.89 2.86 -10.47; N 2.03 -2.20 -10.47; N -2.07 2.17 -10.47; N -0.84 -2.89 -10.47; N 2.93 0.71 -10.47; Ru -5.36 4.67 -8.57; Ru -6.77 2.38 -8.57; N 4.99 -1.39 -10.31; N -5.00 1.45 -10.32; Ti 5.41 -3.12 9.92; N 4.11 -4.35 -10.31; N -4.16 4.31 -10.32; N -7.06 3.61 -10.32; N 7.13 -3.63 -10.31"}, "run_times": ["relaxations with the learned potential PET-MAD, which propose the guest's sites, 3 runs (96 to 187 atoms): 149 to 334 s each on 16 vCPUs (AMD EPYC, Intel Xeon).", "r²SCAN relaxation, 4 runs (96 to 97 atoms): 80 to 1,051 s each on 8 vCPUs (AMD EPYC, Intel Xeon).", "r²SCAN single point, with a search for lower electronic states, in the DFT code, 2 runs (96 atoms): 664 to 1,417 s each on 8 vCPUs (AMD EPYC, Intel Xeon).", "PBEsol stresses of the perfect crystal, for its lattice, in the DFT code (2 atoms): 13 s on 16 vCPUs (AMD EPYC).", "PBEsol single point, with a search for lower electronic states, in the DFT code, 2 runs (96 atoms): 488 to 578 s each on 8 vCPUs (AMD EPYC).", "RPBE stresses of the perfect crystal, for its lattice, in the DFT code (2 atoms): 13 s on 16 vCPUs (AMD EPYC).", "RPBE single point, with a search for lower electronic states, in the DFT code, 2 runs (96 atoms): 502 to 588 s each on 8 vCPUs (AMD EPYC).", "r²SCAN relaxation, 9 runs (187 atoms): 260 to 568 s each on 16 vCPUs (AMD EPYC, AMD EPYC 9755, Intel Xeon).", "r²SCAN single point, with a search for lower electronic states, in the DFT code, 8 runs (187 atoms): 1,168 to 1,894 s each on 16 vCPUs (AMD EPYC, Intel Xeon).", "PBEsol single point, with a search for lower electronic states, in the DFT code, 4 runs (187 to 188 atoms): 30 to 47 s each on one H100.", "PBEsol single point, with a search for lower electronic states, in the DFT code, 2 runs (187 atoms): 38 to 45 s each on one H200.", "RPBE single point, with a search for lower electronic states, in the DFT code, 4 runs (187 to 188 atoms): 32 to 61 s each on one H100.", "RPBE single point, with a search for lower electronic states, in the DFT code, 2 runs (187 atoms): 40 s each on one H200.", "r²SCAN relaxation (187 atoms): 22 s on one H200.", "r²SCAN relaxation, 5 runs (187 to 188 atoms): 22 to 31 s each on one H100.", "r²SCAN single point, with a search for lower electronic states, in the DFT code (187 atoms): 84 s on one H200.", "r²SCAN single point, with a search for lower electronic states, in the DFT code, 3 runs (187 to 188 atoms): 84 to 121 s each on one H100."]}